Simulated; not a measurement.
{"formula": "Ag2CdSnS4", "space_group": "I-42m", "property": "point defect", "of": {"defect": "V on Sn's site"}, "method": {"name": "DD-RSH-CAM supercell at one k-point, with the atoms held where r²SCAN+rVV10 left them after a search in PBEsol, and corrected for its size", "program": "Our DFT code for the hybrid's energies, with VASP 6.6.1 for the search and the defect's orbitals, our DFT code for the band gap and the permittivities, and pydefect 0.10.1 for the correction", "known_error": "Only four levels of V to Ni in semiconductors were checked, which were 0.5 eV from measured ones on average and up to 1.2. Those checks against measurement, and any on this hybrid's levels in the notes, took its energies from VASP, and weren't repeated with our DFT code's, which are used here."}, "notes": ["Charges from +1 to −1 were calculated, in a supercell of 48 atoms whose images lie 10.8 Å apart. There, at one mean-value k-point, away from Γ, VASP relaxed eleven defect structures with PBEsol, and then, with r²SCAN+rVV10, the best at each charge that the defect held. A relaxation stops, often at its first step in the second functional, once it is predicted to gain under 4 meV more in the first or 8 meV in the second, and that gain is counted. One that runs out of steps may have up to 50 meV left. The size correction (after Kumagai and Oba) uses a static permittivity of 9.0 to 10.2 by axis.", "Where V has a partly filled d or f shell, its levels are less sure, since its structures and spins are r²SCAN's, and a hybrid too can misplace such a shell.", "Only the nearest neighbours are listed, so longer bonds may be left out.", "The remaining notes are on the crystal's structure and ground state.", "r²SCAN+rVV10 puts Cu's and Ag's filled d levels too high, so such a compound's gap is typically 0.6 to 1.1 eV too narrow, and can close."], "caution": "The crystal's structure or ground state is in some doubt; see the notes after the results.", "structure": {"cell": {"a": 5.705, "c": 11.887}, "sites": [["Ag", "4d", 0, 0.5, 0.25], ["Cd", "2a", 0, 0, 0], ["Sn", "2b", 0, 0, 0.5], ["S", "8i", 0.24, 0.24, 0.3784]], "relaxed_in": "r²SCAN+rVV10", "starting_structure": "a calculated one from the Alexandria database"}, "values": {"host_band_gap_eV": 1.74, "stable_charges": [0, -1], "transition_levels": [{"charges": "0/-1", "above_valence_band_eV": 0.69, "below_conduction_band_eV": 1.05}]}, "ground_state": {"method": "r²SCAN+rVV10", "program": "our DFT code", "energy_above_hull_meV_per_atom": 13, "magnetic_order": "none"}, "notes_on_the_results": {"notes": ["VASP then ran DD-RSH-CAM on four of the defect's structures and on the perfect cell, with the atoms held. Those are the states that were stable in r²SCAN or might become so, and the hybrid hasn't tested any other charge. The valence-band top is the perfect cell's highest level, moved by r²SCAN's step from its k-point to the true top, and the gap of 1.7 eV is DD-RSH-CAM's by our DFT code. These values leave out spin–orbit coupling, which narrows the ground state's gap by 0.03 eV. DD-RSH-CAM's share of exact exchange falls from 100% at short range to 14% at long range, which is the inverse of the crystal's electronic permittivity, and is half way between at 0.4 Å. Our DFT code then ran each of VASP's DD-RSH-CAM supercells again, with its own PAW files, starting from VASP's spins, and sought no other spin. The hybrid's energies and forces, the potentials for its size corrections and the perfect cell's levels are all our DFT code's. VASP's runs give only the shapes and heights of the defect's orbitals, which decide whether a state counts, and the atoms' shares of the spin.", "As the Fermi level rises through the gap, the defect's charge goes from 0 to −1. (0/−1) lies 0.69 eV above the valence-band top and 1.05 eV below the conduction-band bottom. No positive state was found to be stable in the gap (though the crossing (+1/0) lies only 0.10 eV inside the valence band).", "Counting from the valence-band top, the study from r²SCAN+rVV10's energies, in HSE06's gap of 1.3 eV, has (+1/0) at 0.58 eV; (0/−1) at 1.30 eV. That puts (+1/0) 0.73 eV and (0/−1) 0.01 eV below HSE06's conduction-band bottom.", "At a charge of 0, with one unpaired electron and 79% of the atoms' spin on one V, it has 4 S at 2.22 Å, where Sn had 4 S at 2.42 Å. At a charge of −1, with two unpaired electrons and 93% of the atoms' spin on one V, it has 4 S at 2.31 Å, where Sn had 4 S at 2.42 Å.", "The remaining notes are on the crystal's structure and ground state.", "Another structure of this formula, one from OQMD in space group Pc, lies 7 meV per atom below the crystal."]}, "run_times": {"this_property": ["Our DFT code, r²SCAN DFPT permittivity and Born charges with their ground state (8 atoms, 200 k-points, 600-point k-mesh for the density and further k-points of its own for the field's response): 33 s on 16 vCPUs (AMD EPYC).", "Our DFT code, RPA@r²SCAN dielectric matrix at one q-point with its ground state (8 atoms, 4 k-points, 807 empty bands, 150 eV screening cutoff): 17 s on 16 vCPUs (AMD EPYC).", "Our DFT code, DD-RSH-CAM single point (8 atoms, 75 k-points): 33 s on 16 vCPUs (AMD EPYC).", "Our DFT code, DD-RSH-CAM's screened stand-in single point with band energies (8 atoms, 75 k-points, bands at 1 k-point): 56 s on 16 vCPUs (AMD EPYC).", "Our DFT code, r²SCAN single point, 2 runs (8 atoms): 8 s (75 k-points) and 12 s (200 k-points) on 4 vCPUs (AMD EPYC).", "Our DFT code, r²SCAN single point with band energies, 3 runs (8 atoms): from 11 s (5×5×5 k-mesh, bands at 4 k-points) to 25 s (147 k-points, bands at 70 k-points) on 4 vCPUs (AMD EPYC), summing to 48 s.", "Our DFT code, HSE06 single point with band energies (8 atoms, 75 k-points, bands at 1 k-point): 40 s on 16 vCPUs (AMD EPYC).", "Our DFT code, r²SCAN DFPT Γ-point phonons, permittivity and Born charges with their ground state (8 atoms, 200 k-points, 600-point k-mesh for the density and further k-points of its own for the field's response): 59 s on 16 vCPUs (AMD EPYC).", "pydefect, finite-size charge corrections, 20 runs: 2 to 5 s each on 4 vCPUs, summing to 59 s.", "Our DFT code, DD-RSH-CAM single point of a supercell, 5 runs (48 atoms, 1 k-point): from 87 s to 6.0 min (spin-polarised) on 4 vCPUs (Intel Xeon), summing to 18 min.", "Its runs, timed or not, include those on the perfect crystal, and the semilocal search for the defect's structures."]}}